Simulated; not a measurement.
{"formula": "TaF5", "space_group": "Cc", "property": "orbital make-up of the electronic states", "method": {"name": "r²SCAN+rVV10, with Löwdin's projections of the states", "program": "our DFT code", "known_error": "In our tests on 61 crystals, our DFT code and VASP agreed within 0.05 eV on a centre and 1 point on a share nine times in ten, but another choice of orbitals often changes a share by 10 to 60% of itself, and typically moves a centre by 0.1 eV, or by 0.3 for an early metal's d and 0.7 for a metal's p."}, "notes": ["Our DFT code projects the states on free atoms' orbitals, made orthogonal by Löwdin's method, and our own script averages over energy, so counts and shares are approximate.", "A shell's centre is the mean energy of the middle 80% of its filled states, over all its element's atoms, and its marks are the means around their 10% and 90% points. Its count includes its share of the bonds, so a formally empty shell has one too.", "What a shell has below the lowest energy that is counted, as in the 2s bands of N, O and F, is left out, so its count can be short.", "Energies are from the valence-band top, and states are counted down to −12 eV. A shell may have gaps between its marks, so its centre is a mean and needn't be a level. Weight in a distant band can pull a mark far out, and the centre too.", "The shares of the highest filled and the lowest empty state are means over any states that are degenerate with them. Those within 0.3 eV can differ, since a flatter band nearby can outweigh that state.", "The rest of the states lies in shells that aren't named, such as most elements' outer s, or in no orbital, as between the atoms. Most metals' empty p shells aren't projected on, so their neighbours' counts and shares take in part of that weight.", "These states are calculated without spin–orbit coupling, which would split Ta 5d.", "The remaining notes are on the crystal's structure and ground state.", "The gap of a halide in r²SCAN+rVV10 is typically 25 to 35% too narrow, by our tests.", "With spin–orbit coupling a gap in r²SCAN+rVV10 is usually too narrow, so it needn't be nearer the real one than the gap without."], "caution": "The crystal's structure or ground state is in some doubt; see the notes after the results.", "structure": {"cell": {"a": 9.406, "b": 4.786, "c": 7.748, "beta": 115.29}, "sites": [["Ta", "4a", 0, 0.024, 0], ["F", "4a", 0.0014, 0.1592, 0.7701], ["F", "4a", 0.0913, 0.3229, 0.5018], ["F", "4a", 0.1956, 0.1468, 0.1812], ["F", "4a", 0.3065, 0.3434, 0.9019], ["F", "4a", 0.4084, 0.1946, 0.5854]], "relaxed_in": "r²SCAN+rVV10", "starting_structure": "a calculated one from the Alexandria database"}, "values": {"filled_shells": {"Ta 5d": {"electrons_per_atom": 2.0, "centre_eV": -3.15, "lower_mark_eV": -4.6, "upper_mark_eV": -1.6}, "F 2p": {"electrons_per_atom": 5.5, "centre_eV": -1.77, "lower_mark_eV": -3.9, "upper_mark_eV": -0.4}}, "shares_within_0.3_eV_of_the_valence_band_top_percent": {"F 2p": 100}, "shares_within_0.3_eV_of_the_conduction_band_bottom_percent": {"Ta 5d": 74, "F 2p": 21, "the rest": 5}, "shares_of_the_highest_filled_state_percent": {"F 2p": 100}, "shares_of_the_lowest_empty_state_percent": {"Ta 5d": 77, "F 2p": 20, "the rest": 3}}, "ground_state": {"method": "r²SCAN+rVV10", "program": "our DFT code", "energy_above_hull_meV_per_atom": 69, "magnetic_order": "none"}, "notes_on_the_results": {"notes": ["The remaining notes are on the crystal's structure and ground state.", "The crystal's relaxation moved far from the starting structure.", "The crystal lies 69 meV per atom above another structure of this formula, a measured one (COD 1528377) in space group C2/m."]}, "run_times": {"this_property": ["Our DFT code, r²SCAN+rVV10 single point with density of states (12 atoms, 7×7×7 k-mesh, 14×14×14 k-mesh for the density of states): 1.8 min on 16 vCPUs (Intel Xeon)."]}}